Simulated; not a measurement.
{"title": "Ag dissolved in Ti₅Si₃", "series": ["Ag in silicides, between the sites", "Ag in silicides, on a metal's site", "Ag in silicides, on a non-metal's site", "Guests in Ti₅Si₃, between the sites", "Guests in Ti₅Si₃, on the Si site", "Guests in Ti₅Si₃, on the Ti site"], "method": "Plane-wave PAW DFT in our DFT code, in a neutral periodic cell of the ideal crystal, of fixed size, at 0 K, with no zero-point energy or spin–orbit coupling. The learned potential PET-OMat-S 1.0 proposed starting structures, and gives none of the values. r²SCAN relaxed them with quicker settings: a 2×2×2 k-mesh, a smearing of 0.2 eV, coarser grids, larger cores for a host's late metals, and plane waves that fade out around 390 eV. r²SCAN's energies are single points at those structures, on a 5×5×5 mesh (interpolated from a coarser one) with that cutoff at 450 eV and a search for lower electronic and magnetic states, and are extrapolated from a smearing of 0.1 eV to none. PBEsol, RPBE and optB86b-vdW gave single points on the coarse mesh, with spin only where r²SCAN has moments and with those structures stretched to each one's own lattice, and take r²SCAN's correction for the mesh.", "definitions": "A solution energy is that of putting one guest atom in the crystal, and is positive where that costs energy. The guest comes from face-centred cubic Ag. A removed host atom goes to a reservoir at either of two limits. Each is where the host meets that pure element (hexagonal close-packed Ti; diamond-cubic Si) or, if that comes first, where the other element's vacancies cost nothing. Each method has its own limits, which are named as in r²SCAN. These are outer bounds, which ignore antisites, the host's other compounds and any that the guest would form. A relaxation volume is by how much the defect would swell the crystal at a fixed shape (which the bulk modulus also assumes), from the cell's pressure. The strain energy is roughly what that swelling would take off the solution energy, and hasn't been taken off. A route's highest saddle includes the making of any vacancy, and so is its activation energy in equilibrium, along its easiest direction. Routes and sites that aren't listed aren't compared, and may be lower.", "known_errors": "These solution energies haven't been checked against measurements. Interstitials' barriers in compounds haven't been checked against measurements. In compounds, activation energies were on average 51% off the measured ones, and 9 of 10 were too high. That misses our mark for the values. In tests, a final mesh 1.6 times as dense moved 9 solution energies by 0.03 eV on average (0.9% of their size, and 0.06 eV at most). Cells of twice the size moved 15 solution energies by 0.05 eV on average (1.4% of their size, and 0.19 eV at most). VASP in our DFT code's place moved 9 solution energies by 0.01 eV on average (0.3% of their size, and 0.03 eV at most).", "host": {"name": "Ti₅Si₃", "structure": "Mn₅Si₃ type", "space_group": "P6_3/mcm (193)", "r²SCAN lattice constants, Å": [7.444, 7.444, 5.113], "r²SCAN bulk modulus, GPa": 148, "supercell": "144 sites, at least 12.89 Å from their images", "formation energy, eV per atom": {"r²SCAN": -0.81, "PBEsol": -0.84, "RPBE": -0.75, "optB86b-vdW": -0.78}, "r²SCAN chemical potentials, in eV from the pure elements'": {"Ti-rich": {"Ti": 0.0, "Si": -2.17}, "Si-rich": {"Ti": -1.3, "Si": 0.0}}}, "sites": {"on the Ti site": {"solution energy, eV": {"against pure Ti": {"r²SCAN": 2.04, "PBEsol": 1.79, "RPBE": 1.81, "optB86b-vdW": 1.79}, "Ti-rich": {"r²SCAN": 2.04, "PBEsol": 1.79, "RPBE": 1.81, "optB86b-vdW": 1.79}, "Si-rich": {"r²SCAN": 0.74, "PBEsol": 0.45, "RPBE": 0.61, "optB86b-vdW": 0.55}}, "agreement": "r²SCAN, PBEsol, RPBE and optB86b-vdW put its value against pure Ti from 1.79 to 2.04 eV, a spread of 12% of r²SCAN's value.", "in r²SCAN": {"guest's nearest atoms' distances, Å": {"Si": [2.57, 2.57, 2.9, 2.97, 2.97], "Ti": [3.09, 3.09, 3.14, 3.14, 3.14, 3.14, 3.18, 3.18, 3.18, 3.18]}, "guest's moment, μB": 0.0, "relaxation volume, Å³": 0.9, "those distances in the perfect crystal, Å": {"Si": [2.56, 2.56, 2.66, 2.77, 2.77], "Ti": [3.12, 3.12, 3.12, 3.12, 3.16, 3.16, 3.16, 3.16, 3.23, 3.23]}, "guest's distance from the site, Å": 0.15, "largest move of a host atom, Å": 0.15, "strain energy of the fixed cell, eV": 0.0, "atoms around the guest (x y z from it, Å)": "Si 2.09 1.49 0.00; Si -2.34 -1.07 0.00; Si 1.45 -2.51 0.00; Si 0.62 -1.07 2.70; Si 0.62 -1.08 -2.70; Ti 0.05 3.09 0.00; Ti -2.70 1.49 0.00; Ti 0.98 1.48 2.59; Ti 0.98 1.48 -2.59; Ti -1.78 -0.11 2.59; Ti -1.78 -0.11 -2.59; Ti 2.82 -0.69 1.29; Ti 2.82 -0.69 -1.29; Ti -0.82 -2.79 1.29; Ti -0.82 -2.79 -1.29", "each Wyckoff site's energy over the lowest, with the quicker settings, eV": [["4d", 0.56], ["6g", 0.0]]}}, "on the Si site": {"solution energy, eV": {"against pure Si": {"r²SCAN": 3.01, "PBEsol": 2.94, "RPBE": 2.84, "optB86b-vdW": 2.82}, "Ti-rich": {"r²SCAN": 0.84, "PBEsol": 0.71, "RPBE": 0.84, "optB86b-vdW": 0.75}, "Si-rich": {"r²SCAN": 3.01, "PBEsol": 2.94, "RPBE": 2.84, "optB86b-vdW": 2.82}}, "agreement": "r²SCAN, PBEsol, RPBE and optB86b-vdW put its value against pure Si from 2.82 to 3.01 eV, a spread of 6% of r²SCAN's value.", "in r²SCAN": {"guest's nearest atoms' distances, Å": {"Ti": [2.65, 2.65, 2.67, 2.67, 2.67, 2.67, 2.78, 2.84, 2.84], "Si": [2.97, 2.97]}, "guest's moment, μB": 0.0, "relaxation volume, Å³": 5.8, "those distances in the perfect crystal, Å": {"Ti": [2.56, 2.56, 2.63, 2.63, 2.63, 2.63, 2.66, 2.77, 2.77], "Si": [3.02, 3.02]}, "guest's distance from the site, Å": 0.03, "largest move of a host atom, Å": 0.14, "strain energy of the fixed cell, eV": 0.01, "atoms around the guest (x y z from it, Å)": "Ti 2.46 -0.98 0.00; Ti -0.38 -2.62 0.00; Ti 1.50 1.79 1.30; Ti -2.30 -0.40 1.30; Ti -2.30 -0.40 -1.30; Ti 1.50 1.79 -1.30; Ti -1.39 2.41 0.00; Ti 0.55 -0.95 -2.62; Ti 0.55 -0.95 2.62; Si -0.79 1.37 -2.51; Si -0.79 1.37 2.51"}}, "added, as an interstitial": {"solution energy, eV": {"r²SCAN": 2.58, "PBEsol": 2.26, "RPBE": 2.36, "optB86b-vdW": 2.22}, "agreement": "r²SCAN, PBEsol, RPBE and optB86b-vdW put it from 2.22 to 2.58 eV, a spread of 14% of r²SCAN's value.", "in r²SCAN": {"form": "The guest is on a site of Si, 0.11 Å from its centre. An atom of Si (3.0 Å from the guest) lies off the sites, 2.41 Å from an atom of Ti.", "guest's nearest atoms' distances, Å": {"Ti": [2.68, 2.68, 2.7, 2.7, 2.72, 2.72, 2.79, 2.88, 2.91], "Si": [2.95, 2.96, 3.12]}, "guest's moment, μB": 0.0, "relaxation volume, Å³": 18.6, "atoms around the guest (x y z from it, Å)": "Ti 1.96 -1.81 0.24; Ti 1.96 1.81 0.24; Ti -0.92 -2.23 -1.23; Ti -0.92 2.23 -1.23; Ti -0.87 2.17 1.39; Ti -0.87 -2.18 1.39; Ti -2.78 0.00 0.10; Ti 0.90 0.00 -2.73; Ti 1.01 0.00 2.72; Si -1.70 0.00 -2.41; Si 2.72 0.00 -1.16; Si -1.67 0.00 2.64", "strain energy of the fixed cell, eV": 0.07}}}, "compared": {"Ti-rich": {"lowest of these sites": {"r²SCAN": "Si site", "PBEsol": "Si site", "RPBE": "Si site", "optB86b-vdW": "Si site"}, "each route's highest saddle over the guest on its lowest site, eV": {"as an interstitial": {"r²SCAN": 1.91, "PBEsol": 1.84, "RPBE": 1.9, "optB86b-vdW": 1.77}, "by Ti vacancies": {"r²SCAN": 6.63, "PBEsol": 6.61, "RPBE": 5.96, "optB86b-vdW": 6.33}}, "lowest of these routes": {"r²SCAN": "as an interstitial", "PBEsol": "as an interstitial", "RPBE": "as an interstitial", "optB86b-vdW": "as an interstitial"}}, "Si-rich": {"lowest of these sites": {"r²SCAN": "Ti site", "PBEsol": "Ti site", "RPBE": "Ti site", "optB86b-vdW": "Ti site"}, "each route's highest saddle over the guest on its lowest site, eV": {"as an interstitial": {"r²SCAN": 2.01, "PBEsol": 2.1, "RPBE": 2.13, "optB86b-vdW": 1.98}, "by Ti vacancies": {"r²SCAN": 4.13, "PBEsol": 4.19, "RPBE": 3.79, "optB86b-vdW": 4.05}}, "lowest of these routes": {"r²SCAN": "as an interstitial", "PBEsol": "as an interstitial", "RPBE": "as an interstitial", "optB86b-vdW": "as an interstitial"}}}, "run_times": ["r²SCAN relaxation of the perfect supercell, in our DFT code (144 atoms): 132 s on 16 vCPUs (AMD EPYC).", "r²SCAN single points at the full cutoff, on the fine mesh with a search for lower electronic states, and on the coarse mesh, in our DFT code, 8 runs (144 to 145 atoms): 1,429 to 4,474 s each on 32 vCPUs (AMD EPYC, Intel Xeon).", "single points in PBEsol, RPBE, optB86b-vdW, in our DFT code, 4 runs (144 to 145 atoms): 262 to 4,130 s each on 8 vCPUs (AMD EPYC, Intel Xeon).", "relaxations of a reference crystal or molecule in each functional, in our DFT code, 8 runs (1 to 16 atoms): 6 to 35 s each on 8 vCPUs (AMD EPYC, Intel Xeon).", "a search for single sites' forms with the learned potential PET-OMat-S 1.0, which only proposes structures, 2 runs (144 atoms): 77 to 133 s each on 4 vCPUs (AMD EPYC).", "r²SCAN relaxations of one site, in our DFT code, 2 runs (144 atoms): 211 to 279 s each on 8 vCPUs (AMD EPYC).", "a search for forms and paths with the learned potential PET-OMat-S 1.0, which only proposes structures (145 atoms): 1,194 s on 8 vCPUs (AMD EPYC).", "a stretch of the search for the lowest path, which is many r²SCAN relaxations and elastic bands, in our DFT code, 3 runs (145 atoms): 1,575 to 2,845 s each on 16 vCPUs (AMD EPYC)."]}